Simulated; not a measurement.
{"formula": "Gd3Pt5", "space_group": "P-62m", "property": "magnetic ground state among collinear orders", "method": {"name": "r²SCAN", "program": "dft", "known_error": "On compounds whose moments are Gd's in our tests, it told rightly whether a magnet has a net moment or is an antiferromagnet in 74 of 88, and gave a net moment to 14 of the 68 antiferromagnets. Its competing phases and elements may have used any of our builds. Put on one zero, their energies agreed within 0.13 meV per atom in nine of ten, but about one magnetic run in fifty ended in another state."}, "notes": ["The moments are spins alone, and a site's is that within a sphere whose radius is about 0.4 of its atom's shortest bond.", "The values with spin–orbit coupling rest on a further run, with no atom moved and the spins started along c. All the others leave it out.", "r²SCAN can choose the wrong magnetic order in a metal."], "caution": "Some of these results are doubtful; see the notes after them.", "structure": {"cell": {"a": 7.002, "c": 3.882}, "sites": [["Gd", "3f", 0.3661, 0, 0], ["Pt", "2d", "1/3", "2/3", 0.5], ["Pt", "3g", 0.7738, 0, 0.5]], "relaxed_in": "r²SCAN", "starting_structure": "a calculated one, made by putting other elements into a structure from the Materials Project or the Crystallography Open Database and relaxing it with the learned potential PET-OMat"}, "values": {"magnetic_order": "antiferromagnetic", "kind_of_order_is_decided_in_this_method": false, "net_moment_μB_per_formula_unit": 0.0, "site_moments_μB": {"Gd": [7.03, -7.03]}, "with_spin_orbit": {"sizes_of_spin_moments_μB": {"Gd": 7.0}}, "without_it_on_the_same_k_points": {"sizes_of_spin_moments_μB": {"Gd": 7.03}}, "list_of_orders": [{"order": "parallel spins", "energy_meV_per_magnetic_atom": 0}, {"order": "the ground state's order (spins opposed in 7/9 of the Gd–Gd pairs at 3.86 Å and 2/3 at 4.46 Å)", "energy_meV_per_magnetic_atom": 2.3}, {"order": "spins opposed in 7/9 of the Gd–Gd pairs at 3.86 Å and none at 4.46 Å", "energy_meV_per_magnetic_atom": 3.1}, {"order": "spins opposed in 2/9 of the Gd–Gd pairs at 3.86 Å and 2/3 at 4.46 Å", "energy_meV_per_magnetic_atom": 4.2}]}, "ground_state": {"method": "r²SCAN", "program": "dft", "energy_above_hull_meV_per_atom": 0}, "notes_on_the_results": {"notes": ["By their coarse meshes of k-points, the list's energies can be several meV off.", "The magnetic order is undecided, since the lowest states are too close to rank with confidence. One of them has a net moment of 21.4 μB per formula unit, and the values are for another. Spins are opposed in 2/3 of the Gd–Gd pairs at 3.86 Å and in all at 3.88 Å.", "This is the lowest state found from eight collinear starts. The list's distances and energies, per Gd, are from rougher runs with fewer k-points, on the structure relaxed from parallel spins. With the two compared states relaxed and with the full k-points, this state lies 1.4 meV per Gd below parallel spins. The list leaves out further states, from +5.1 up."]}}